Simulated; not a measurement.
{"formula": "C2H7NO3S", "space_group": "P2_1/c", "property": "refractive index and optical absorption", "method": {"name": "r²SCAN+rVV10 by independent particles, moved to HSE06's gap, without excitons, local fields, phonons or spin–orbit coupling", "program": "dft", "known_error": "In our tests on three crystals of molecules or rare-gas atoms the refractive index was 6 to 9% too high, partly because their relaxed cells are denser than the measured ones."}, "notes": ["The onsets rest on HSE06's gap, which is too narrow in such crystals, and leave out excitons, which lower a real edge and so take back much of that error, or reverse it. In our two tests, that gap lay 0.3 and 0.4 eV above the measured edge of absorption.", "The remaining notes are on the crystal's structure and ground state.", "In a crystal of molecules, the gap in r²SCAN+rVV10 was typically 35 to 45% narrower than by G₀W₀ in our tests."], "structure": {"cell": {"a": 5.285, "b": 11.626, "c": 7.438, "beta": 93.74}, "sites": [["C", "4e", 0.1628, 0.0541, 0.3103], ["C", "4e", 0.2959, 0.5614, 0.8246], ["H", "4e", 0.0391, 0.5455, 0.2299], ["H", "4e", 0.0372, 0.6417, 0.6425], ["H", "4e", 0.1838, 0.101, 0.4377], ["H", "4e", 0.2399, 0.6083, 0.9426], ["H", "4e", 0.3071, 0.7162, 0.6912], ["H", "4e", 0.3042, 0.6017, 0.5526], ["H", "4e", 0.5015, 0.5516, 0.8342], ["O", "4e", 0.1504, 0.2477, 0.6441], ["O", "4e", 0.2697, 0.0827, 0.9762], ["O", "4e", 0.4365, 0.6596, 0.2903], ["N", "4e", 0.2309, 0.6352, 0.6656], ["S", "4e", 0.2946, 0.1455, 0.1477]], "relaxed_in": "r²SCAN+rVV10", "starting_structure": "a measured one from the Crystallography Open Database"}, "values": {"refractive_index_at_long_wavelengths": 1.61, "electronic_permittivity": 2.58, "refractive_index_at_589_nm": 1.62, "refractive_index_at_589_nm_by_polarisation": {"at 38° from c": 1.6, "at 41° from a": 1.63, "along b": 1.63}, "birefringence_at_long_wavelengths": 0.027, "birefringence_at_589_nm": 0.028, "abbe_number": 77, "onset_of_direct_absorption_at_1_per_μm_eV": 8.32, "onset_above_band_gap_eV": 0.49, "onset_of_direct_absorption_at_10_per_μm_eV": 8.69, "direct_absorption_at_589_nm_per_μm": 0, "efficiency_of_an_ideal_solar_cell_0.5_μm_thick_by_direct_absorption_percent": 0.0}, "ground_state": {"method": "r²SCAN+rVV10", "program": "dft", "energy_above_hull_meV_per_atom": 105, "magnetic_order": "none"}, "notes_on_the_results": {"notes": ["Every transition is moved up by 1.27 eV, which makes the least direct gap 7.87 eV, as in HSE06. The band gap in HSE06 is 7.83 eV, and without phonons nothing is absorbed between the two.", "The transition across r²SCAN+rVV10's least direct gap, at Γ, is weak: its Kane energy 2|p|²/m is 0.08 eV, as a mean over polarisations. That is summed over the 2 transitions within about 0.03 eV of the lowest. The first transition at that point whose mean Kane energy is 1 eV or more lies 0.62 eV higher.", "Direct absorption that is under 1 per μm, but can still matter in a thick piece, begins at the least direct gap of 7.87 eV.", "Some polarisation reaches 1 per μm at 8.16 eV, and at 8.41 eV all of them do, a spread of 0.25 eV. The first polarisation lies at 44° from c and the last at 39° from a, 89° apart.", "Up to 15 eV, the mean ε₂, smoothed by 0.1 eV, has a peak of 3.4 at 14.5 eV.", "The remaining notes are on the crystal's structure and ground state.", "Its volume ends 6% smaller and its cell's c ends 6% shorter than in the measured structure from which it began. The calculation leaves out thermal and zero-point expansion."]}, "run_times": {"this_property": ["HSE06 single point with band energies (56 atoms, 12 k-points, bands at 5 k-points): 20 s on 16 vCPUs (AMD EPYC).", "r²SCAN+rVV10 single point with independent-particle optics (56 atoms, 40 k-points, 20-point k-mesh for the optics, 223 bands, k·p interpolation between the k-points): 46 s on 16 vCPUs (AMD EPYC).", "r²SCAN+rVV10 single point with independent-particle optics (56 atoms, 40 k-points, 1 k-point for the optics, 96 empty bands): 23 s on 16 vCPUs (AMD EPYC).", "Together these used 24 vCPU-minutes."]}}